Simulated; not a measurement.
{"fragment": "CH2NH2", "formula": "CH4N", "face": "θ-CuAl₂(001)", "about": "Part of a network of reactions for the thermal atomic layer deposition of CuAl2 on itself. The slab was cut from the crystal at rev-vdW-DF2's lattice (a = 6.044, c = 4.870 Å), and is 7.1 Å thick, with its lowest 55% of atoms held and Al outermost. In rev-vdW-DF2 it had the lowest surface energy of 29 endings of 9 low-index faces that aren't polar, each in its smallest cell, at chemical potentials midway between those of the film's equilibria with its two neighbouring solids. In rev-vdW-DF2's tests of this slab with Cl, CO and an adatom, a finer k-mesh than the energies' moved an energy of adsorption by up to 0.07 eV (5.8%), a wider cell (where the site was the same) by 0.02 eV (1.8%), and more held layers by 0.10 eV (8.0%), where the percentages are of those energies' mean size. The film is taken to be this form of the crystal, though it may grow in another, or be amorphous.", "method": "Plane-wave PAW DFT. rev-vdW-DF2 made the structures and vibrations, from starts that learned potentials proposed, and r²SCAN+rVV10, optB88-vdW and RPBE are single points on those structures. optB88-vdW is close kin to rev-vdW-DF2, so their agreement shows little, and RPBE has no dispersion, so it binds large fragments too weakly. A star marks what is adsorbed. Each fragment is alone in its cell on a clean face, where a film that grows is crowded and rough. Energies are electronic, with no zero-point energy unless they say so. The slab is Al64Cu24, with its lowest 48 atoms held, in a cell of 1.46 nm² by 22.5 Å, with a dipole correction. Its k-mesh is 3×3 for structures and 3×3 for energies, which are extrapolated from a Gaussian smearing of 0.2 eV. Each energy had a search for lower electronic states. rev-vdW-DF2's also tested for a magnet, and the other methods have spin only where it found one. Free molecules and solids were relaxed in rev-vdW-DF2 too, in cells and meshes of their own, and each method has one cutoff for them and the slab. Atoms count as bonded within 1.22 times the sum of their covalent radii plus 0.1 Å, and hollows of different stacking aren't told apart. Wavenumbers are with the slab held still, so by the reduced mass the stretch of a bond to one of its atoms is too low, by up to about half where that atom is much the lighter.", "search": "The learned potential PET-MAD relaxed 40 starts, which were made by docking it at random sites. It then tried 16 changes to the lowest. Another learned potential relaxed 96 more starts. DFT relaxed 3 of the proposed structures.", "known_errors": ["Against 9 binding energies of H, O and small molecules on Ru, Rh and Ir, derived from measurements, the mean absolute error was 0.33 eV (29% of the mean size) in rev-vdW-DF2, 0.49 (43%) in r²SCAN+rVV10, 0.33 (29%) in optB88-vdW and 0.29 (25%) in RPBE. In rev-vdW-DF2, all of them were too strong. RPBE's error is mostly that of NH₃ and two alkanes, which it binds too weakly or not at all. In rev-vdW-DF2, 7 differences between them of over 0.2 eV (0.61 on average) were 25% off, and 100% had the right sign. So rev-vdW-DF2 missed our pass mark (0.2 eV and 25%, with differences under 50% off and 85% right in sign). Trends between faces are barely tested. No measured case had a halogen, a precursor or a large ligand, or was on Mo or a compound.", "A random 75 early fragments were searched again, about three times as hard and from another seed. In rev-vdW-DF2 that found a state over 0.1 eV lower (3% of a mean formation energy) in 6 of them, by at most 0.8 eV. The larger ones among them had had about 50 to 65 starts on PET-MAD, where later ones have 112."], "formation_energy_eV": {"reaction": "CH4(g) + NH3(g) → CH2NH2* + 1.5 H2(g)", "rev-vdW-DF2": 0.3, "r²SCAN+rVV10": 0.39, "optB88-vdW": 0.23, "RPBE": 0.92, "range": "0.69 eV, 150% of their mean size (0.16 eV without RPBE)", "signs": "agree"}, "in_rev-vdW-DF2": {"bonded": "C to 1 Al; N to 1 Al", "bonds_to_the_slab_Å": {"C1–Al(s)": [2.06], "N4–Al(s)": [2.04]}, "own_bonds_Å": {"C1–H2": 1.1, "C1–H3": 1.1, "C1–N4": 1.52, "N4–H5": 1.03, "N4–H6": 1.03}, "bader_charge_e": -0.82, "bader_charges_e": {"C1": -0.34, "H2": -0.0, "H3": -0.0, "N4": -1.19, "H5": 0.36, "H6": 0.36}, "work_function_eV": {"clean": 4.06, "with_it": 3.63}, "largest_move_of_a_slab_atom_Å": 0.5, "poses_and_their_eV_above_it_on_the_structures_mesh": [["C to 1 Al; N to 1 Al", 0.0], ["C to 1 Al; N to 1 Al", 0.06], ["C to 1 Al; N to 1 Al", 0.17]], "structure_Å": "C1 0.00 0.00 2.22; H2 0.96 -0.32 2.64; H3 -0.78 -0.27 2.95; N4 0.05 1.51 2.08; H5 0.60 1.94 2.83; H6 -0.91 1.89 2.18; Al(s) -0.33 -0.91 0.39; Al(s) 0.64 1.93 0.17"}, "run_times": ["a search for a fragment's poses with the learned potential PET-MAD (94 atoms): 136 s on 16 vCPUs (AMD EPYC).", "relaxations with a learned potential, and not DFT (94 atoms): 14 s on one shared H100.", "rev-vdW-DF2 relaxation of a slab, 4 runs (88 to 94 atoms): 45 to 133 s each on 16 vCPUs (AMD EPYC).", "rev-vdW-DF2 single point on a slab, with a search for lower electronic states, 3 runs (88 to 94 atoms): 23 to 221 s each on 16 vCPUs (AMD EPYC).", "r²SCAN+rVV10 single point on a slab, with a search for lower electronic states, 2 runs (88 to 94 atoms): 96 to 142 s each on 16 vCPUs (AMD EPYC).", "optB88-vdW single point on a slab, with a search for lower electronic states, 2 runs (88 to 94 atoms): 29 to 44 s each on 16 vCPUs (AMD EPYC).", "RPBE single point on a slab, with a search for lower electronic states, 2 runs (88 to 94 atoms): 28 to 40 s each on 16 vCPUs (AMD EPYC).", "rev-vdW-DF2 force constants of an adsorbate by finite differences in the DFT code (94 atoms): 828 s on 16 vCPUs (AMD EPYC)."]}